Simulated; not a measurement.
{"formula": "BeS", "space_group": "P6_3mc", "property": "Seebeck coefficient against doping and temperature", "of": {"carriers": "holes"}, "method": {"name": "Boltzmann equation at a constant relaxation time, on HSE06's bands with spin–orbit coupling, as our own script fitted them to its levels and r²SCAN's", "program": "The DFT code and BoltzTraP2 26.3.1", "known_error": "In our only tests with gaps over 1 eV in r²SCAN, on three oxides and TiCoSb, whose gaps reach 2.2 eV, it fell short of all 14 measured coefficients, typically by a third. Our checks add no k-points between the lines that a note describes, so a value can occasionally be off by several times what they show, above all where many bands cross near an edge, as in a supercell."}, "notes": ["Each mass is that of one parabolic band with as many holes and the same conductivity or Seebeck coefficient.", "The values without an axis are for grains of all orientations side by side.", "While one sign of carrier conducts, the coefficient depends on how the relaxation time changes with energy, and not on its length. The second set of values has scattering in proportion to the density of states, which in doped crystals missed measurements by more, nearly always falling short, and sometimes had the wrong sign.", "The highest power factor is sought among the dopings of 10¹⁷ to 10²¹ per cm³ that give the coefficient the carriers' own sign, and leave the Fermi level within 0.5 eV of the gap.", "Doping only moves the Fermi level in the static crystal's bands, which is crude at 10²¹ per cm³. Phonon drag and polarons are left out, and whether the crystal can be so doped or so heated isn't calculated.", "The remaining notes are on the crystal's structure and ground state.", "The gap in r²SCAN is typically 20 to 30% too narrow, by our tests."], "values": {"net_doping_per_cm3": [1e+18, 1e+19, 1e+20, 1e+21], "seebeck_coefficient_microvolt_per_K": {"300 K": [523, 328, 162, 70], "600 K": [658, 461, 274, 118], "900 K": [725, 527, 333, 154]}, "seebeck_coefficient_with_scattering_by_density_of_states_microvolt_per_K": {"300 K": [449, 254, 87, 54], "600 K": [569, 373, 192, null], "900 K": [647, 449, 260, 111]}, "seebeck_coefficient_by_axis_microvolt_per_K": {"a": {"300 K": [527, 332, 165, 71], "600 K": [662, 465, 278, 120], "900 K": [729, 531, 336, 157]}, "c": {"300 K": [null, null, null, null], "600 K": [null, null, null, null], "900 K": [null, null, null, null]}}, "conductivity_over_relaxation_time_1e18_per_ohm_m_s": {"300 K": [null, null, null, null], "600 K": [null, null, null, null], "900 K": [null, null, null, null]}, "conductivity_over_relaxation_time_by_axis_1e18_per_ohm_m_s": {"a": {"300 K": [0.025, 0.25, 2.2, 23], "600 K": [0.022, 0.22, 2.2, 23], "900 K": [0.022, 0.22, 2.2, 23]}, "c": {"300 K": [null, null, null, null], "600 K": [null, null, null, null], "900 K": [null, null, null, null]}}, "fermi_level_below_the_valence_band_top_eV": {"300 K": [-0.09, -0.03, 0.05, 0.2], "600 K": [-0.25, -0.13, 0.0, 0.19], "900 K": [-0.43, -0.26, -0.07, 0.17]}, "conductivity_mass_in_electron_masses": {"300 K": [null, null, null, null], "600 K": [null, null, null, null], "900 K": [null, null, null, null]}, "seebeck_mass_in_electron_masses": {"300 K": [1.3, 1.3, 1.5, 2.4], "600 K": [1.8, 1.8, 1.9, 2.2], "900 K": [2.0, 2.0, 2.0, 2.1]}, "highest_power_factor_over_relaxation_time_1e10_W_per_m_K2_s": {"300 K": null, "600 K": null, "900 K": null}, "doping_at_that_power_factor_per_cm3": {"300 K": null, "600 K": null, "900 K": null}, "seebeck_coefficient_at_that_power_factor_microvolt_per_K": {"300 K": null, "600 K": null, "900 K": null}, "with_a_coefficient_of_at_least_100_microvolt_per_K": {"highest_power_factor_over_relaxation_time_1e10_W_per_m_K2_s": {"300 K": null}, "doping_at_that_power_factor_per_cm3": {"300 K": null}, "seebeck_coefficient_at_that_power_factor_microvolt_per_K": {"300 K": null}}, "gap_of_these_bands_eV": 4.12}, "structure": {"cell": {"a": 3.442, "c": 56.259}, "sites": [["Be", "2a", 0, 0, 0], ["Be", "2a", 0, 0, 0.1499], ["Be", "2a", 0, 0, 0.2999], ["Be", "2b", "1/3", "2/3", 0.05], ["Be", "2b", "1/3", "2/3", 0.1999], ["Be", "2b", "1/3", "2/3", 0.3498], ["Be", "2b", "1/3", "2/3", 0.45], ["Be", "2b", "1/3", "2/3", 0.6], ["Be", "2b", "1/3", "2/3", 0.7499], ["Be", "2b", "1/3", "2/3", 0.8999], ["S", "2a", 0, 0, 0.0375], ["S", "2a", 0, 0, 0.1874], ["S", "2a", 0, 0, 0.3373], ["S", "2b", "1/3", "2/3", 0.0875], ["S", "2b", "1/3", "2/3", 0.2374], ["S", "2b", "1/3", "2/3", 0.3873], ["S", "2b", "1/3", "2/3", 0.4875], ["S", "2b", "1/3", "2/3", 0.6374], ["S", "2b", "1/3", "2/3", 0.7874], ["S", "2b", "1/3", "2/3", 0.9375]], "relaxed_in": "r²SCAN", "starting_structure": "a guess, made by putting other elements into another crystal's structure, and relaxing or resizing it with learned potentials"}, "ground_state": {"method": "r²SCAN", "program": "dft", "energy_above_hull_meV_per_atom": 0, "magnetic_order": "none"}, "notes_on_the_results": {"notes": ["The bands are r²SCAN's, corrected by a fit to HSE06's own levels at 28 k-points. Near the edges the fit misses a point that is left out of it by about 1 meV, on average.", "The bands have a gap of 4.12 eV, against a gap of 3.62 eV in r²SCAN with spin–orbit coupling.", "The sums count the calculated bands' states within 1.2 eV of the band edges, with BoltzTraP2's limit on the Fermi function's argument (fd._FD_XMAX) set to 60. For the second set, our script finds the mean squared velocity at each energy in bins of 0.005 meV, on up to eight randomly shifted k-meshes.", "BoltzTraP2 interpolated the bands from 157 k-points that symmetry leaves distinct, and misses further points near the edges by about 6 meV. The crystal's lattice planes lie up to 56.3 Å apart, so each k-point near a band edge was put on a line of 16 across the zone, at right angles to those planes. As a check, the sums were repeated with lines of half as many, and with a Fourier series that is smoother from one line to the next, each time with other random shifts. That changes the given tables of Seebeck coefficients and conductivities by 5% or less, with a coefficient's size taken as at least 86 μV/K and at most 500. Any that it changes by over 5%, or doesn't give, is null, as is an axis's coefficient wherever its conductivity is. So is any mass or power factor that rests on one, or itself changes by over 10%, or whose best doping isn't settled."]}, "run_times": {"this_property": ["r²SCAN+SOC single point with band energies, 3 runs (40 atoms, 49 k-points): from 40 s (bands at 5 k-points) to 1.7 min (bands at 52 k-points) on 16 vCPUs (AMD EPYC), summing to 3.2 min.", "Gaussian-process model of a hybrid's correction to the bands, 3 runs: 1 s each on 4 vCPUs (AMD EPYC), summing to 3 s.", "HSE06+SOC single point with band energies, 4 runs (40 atoms, 25 k-points, light settings): from 6.1 min to 7.5 min (both of those: bands at 6 k-points) on 16 vCPUs (AMD EPYC), summing to 27 min.", "r²SCAN+SOC single point with band energies, 2 runs (40 atoms, 49 k-points): 4.7 min (bands at 67 k-points) and 14 min (bands at 68 k-points) on 16 vCPUs (Intel Xeon).", "BoltzTraP2, band interpolation and Boltzmann transport, 3 runs (40 atoms, 106 bands): from 5.3 min (89 irreducible k-points) to 23 min (157 irreducible k-points) on 4 vCPUs (AMD EPYC), summing to 39 min.", "Together these used 16 vCPU-hours."]}}